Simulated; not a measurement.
{"formula": "LiBa4Np3O12", "space_group": "Im-3m", "property": "effective masses", "method": {"name": "r²SCAN without spin–orbit coupling or phonons, as the bare bands' conductivity masses, averaged over each edge's carriers at 300 K", "program": "The DFT code and BoltzTraP2 26.3.1"}, "notes": ["The distance to the next band is the least at one k-point, among the states within 0.1 eV of the edge.", "The masses are averaged over magnetic domains.", "The moments are held in their order, which a real crystal may have lost at 300 K. Another order, even of nearly the same energy, can halve or double a heavy mass.", "The calculated cell is nearly 8 copies of a smaller one. That folds the bands, so the next band can be the same one, brought from another wavevector.", "In reality an actinide's 5f bands are much changed by spin–orbit coupling and by correlation, which are left out, so the figures for any edge that is made of them are only a rough guide.", "The remaining notes are on the crystal's structure and ground state.", "A partly filled 5f shell has several states in r²SCAN, and a calculation can end in one that is up to 0.1 eV per atom above the lowest, with another gap and another ranking of the magnetic orders.", "The ground state's moments on neptunium are the spins alone, without the orbital moments that spin–orbit coupling brings. The real moments on neptunium, and their order, may be quite different, or they may vanish.", "r²SCAN puts the filled 5f levels of neptunium too high and the empty ones too low, so the real gap may be much wider than r²SCAN's, as it was by 1.5 to 2 eV in our tests of three dioxides.", "With spin–orbit coupling a gap in r²SCAN is usually too narrow, so it needn't be nearer the real one than the gap without.", "r²SCAN can choose the wrong magnetic order, or give one to a crystal that really has none."], "caution": "Some of these results are doubtful; see the notes after them.", "values": {"electron_mass_mₑ": 31, "electron_density_of_states_mass_mₑ": 15, "effective_density_of_conduction_states_at_300_K_per_cm3": 1.5e+21, "distance_to_the_next_conduction_band_of_its_spin_eV": 0.0, "hole_mass_mₑ": 27, "hole_density_of_states_mass_mₑ": 18, "effective_density_of_valence_states_at_300_K_per_cm3": 1.9e+21, "distance_to_the_next_valence_band_of_its_spin_eV": 0.0}, "structure": {"cell": {"a": 8.672}, "sites": [["Li", "2a", 0, 0, 0], ["Ba", "8c", 0.25, 0.25, 0.25], ["Np", "6b", 0, 0.5, 0.5], ["O", "12d", 0.25, 0, 0.5], ["O", "12e", 0.2677, 0, 0]], "relaxed_in": "r²SCAN", "starting_structure": "a calculated one from the Alexandria database"}, "ground_state": {"method": "r²SCAN", "program": "dft", "energy_above_hull_meV_per_atom": 22, "magnetic_order": "antiferromagnetic"}, "notes_on_the_results": {"notes": ["The gap of these bands, 0.89 eV, is well under HSE06's, 3.06, so their edges may be other states than the real ones, or have other shapes.", "The remaining notes are on the crystal's structure and ground state.", "In its magnetic order, a distortion strains the crystal by up to 0.5% and shifts atoms by up to 0.01 Å, which is averaged out in the structure that is given.", "The ground state's band edges weren't searched for again with spin–orbit coupling, so its gap with that may be too wide."], "on_the_method": {"known_error": "We have no test on magnets or on bands as narrow as its electrons' and holes', whose masses depend strongly on the functional, and whose real carriers often hop as small polarons."}}, "run_times": {"this_property": ["r²SCAN single point with band energies, 6 runs (40 atoms, 75 k-points, spin-polarised): from 2.5 min (bands at 2 k-points) to 37 min (bands at 320 k-points) on 16 vCPUs, summing to 89 min.", "BoltzTraP2, band interpolation and Boltzmann transport (40 atoms, 22 bands, 261 irreducible k-points): 4 s on 4 vCPUs (AMD EPYC).", "Together these used 24 vCPU-hours."]}}